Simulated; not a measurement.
{"material": "PdCu₃ on GaP(110)", "family": "metallic compounds on III–V and II–VI semiconductors", "design": {"semiconductor": "GaP", "face": "(110)", "contact": "PdCu3"}, "name": "PdCu₃ on GaP(110)", "semiconductor": "GaP", "semiconductor_face": "(110)", "contact": "PdCu3", "contact_structure": "relaxed from COD 5910109", "contact_space_group": "Pm-3m", "spin": "none, so any magnetic order is left out", "terminating_element": null, "segregated_element": null, "method": "Periodic cells of alternating semiconductor and contact, each with two interfaces and its own orientation of the contact, which takes the strain. The learned potential PET-MAD chose each cell's endings and arrangement. Our DFT code then relaxed all but the semiconductor's middle in r²SCAN (PAW, 480 eV). A barrier joins r²SCAN's Fermi level to the bulk's HSE06 band edges through the electrostatic potential in that middle, with spin–orbit coupling in the valence edge. It and the interface energy are means of the cell's two interfaces. The interface energy is against the bulk semiconductor and the strained contact, whose strain energy is the learned potential's, at the chemical potentials given, and against the pure element for any added atoms. A relaxation has settled once its forces are under 0.12 eV/Å and the next step promises under 0.03 eV, or once they are under 0.35 eV/Å and two steps have gained under 0.03 eV.", "check_against_measurements": {"summary": "This method failed its comparison with measurements on such contacts. Against 47 published barriers of cleanly laid contacts on III–V crystals, nearly all pure metals and two on an antimony-covered face, it was 0.30 eV off (root mean square), and 0.19 eV too low on average. The difference between two contacts on one crystal was 0.22 eV off, which is worse than the 0.17 eV of predicting none, though the difference between two semiconductors under one metal did beat that. These compounds, the ordered alloys and interface energies are unchecked. So these values are this method's, and aren't known to be a real contact's.", "properties": {}}, "notes": ["every interface is clean and at 0 K; the search lets the outer 3 to 4 Å of each crystal mix, which for a reactive metal can take up most or all of the contact, as that may be only 11 Å thick", "the search is short and can miss the lowest arrangement, and the barriers have no image lowering or band bending", "the k-mesh is shifted to leave out the zone's centre, so states at a band's very edge aren't sampled; a negative barrier means that the Fermi level lies in the band, and its size is rough", "VASP supplied the band edges' small steps from the k-mesh to the true extrema, and the spin–orbit shift"], "caution": "Some of these results are doubtful; see the notes after them.", "electron_barrier_eV": 1.22, "hole_barrier_eV": 1.01, "hse06_band_gap_eV": 2.23, "interface_energy_J_per_m2": 0.68, "values_are": "means over the cells", "cells_without_a_result": 0, "barrier_standard_error_eV": 0.08, "barrier_standard_error_is": "from the 0.14 eV by which such a contact's cells usually scatter", "chemical_potentials_against_the_elements_eV": {"Ga": -0.53, "P": -0.53, "Pd": -0.2, "Cu": -0.07}, "cells": [{"contact_face": "(100)", "contact_strains_percent": [4.9, -1.1], "area_angstrom2": 84.0, "formula": "Cu77Ga56P56Pd33", "electron_barrier_eV": 1.24, "hole_barrier_eV": 0.99, "interface_energy_J_per_m2": 0.67, "rough_electron_barriers_at_the_semiconductors_upper_and_lower_faces_from_the_field_in_its_middle_eV": [1.01, 1.47], "k_mesh": [4, 4, 1], "largest_force_eV_per_angstrom": 0.043, "relaxation_settled": true, "thickest_mixed_layer_angstrom": 1.9, "contact_atoms": 110, "contact_atoms_over_3.6_angstrom_from_the_semiconductors": 72, "structure_from_the_learned_potential": {"lattice_angstrom": [[7.707, 0.0, 0.0], [0.0, 10.9, 0.0], [2.189, 4.917, 43.269]], "species": ["Cu", "Cu", "Cu", "Cu", "Cu", "Cu", "Cu", "Cu", "Cu", "Cu", "Cu", "Cu", "Cu", "Cu", "Cu", "Pd", "Pd", "Pd", "Cu", "Pd", "Ga", "Pd", "Pd", "Cu", "P", "P", "Ga", "P", "P", "Pd", "Ga", "Ga", "P", "P", "Ga", "Ga", "Ga", "P", "Ga", "P", "Ga", "Ga", "Ga", "Ga", "P", "P", "P", "P", "Ga", "P", "Ga", "P", "Ga", "P", "Ga", "P", "Ga", "P", "Ga", "P", "Ga", "P", "Ga", "P", "Ga", "P", "Ga", "P", "Ga", "P", "Ga", "P", "Ga", "P", "Ga", "P", "Ga", "P", "Ga", "P", "Ga", "P", "Ga", "P", "Ga", "P", "Ga", "P", "Ga", "P", "Ga", "P", "Ga", "P", "Ga", "P", "Ga", "P", "Ga", "P", "Ga", "P", "Ga", "P", "P", "P", "P", "P", "Ga", "Ga", "Ga", "Ga", "Ga", "Ga", "Ga", "P", "P", "Ga", "P", "P", "P", "P", "Ga", "Ga", "Ga", "Ga", "P", "P", "Pd", "Pd", "Ga", "Ga", "Ga", "Ga", "P", "P", "P", "P", "Pd", "Pd", "Cu", "Cu", "Pd", "Pd", "Cu", "Pd", "Pd", "Cu", "Cu", "Cu", "Cu", "Cu", "Cu", "Cu", "Cu", "Cu", "Cu", "Cu", "Cu", "Cu", "Cu", "Cu", "Pd", "Cu", "Pd", "Cu", "Pd", "Cu", "Pd", "Cu", "Pd", "Cu", "Pd", "Cu", "Cu", "Cu", "Cu", "Cu", "Cu", "Cu", "Cu", "Cu", "Cu", "Cu", "Cu", "Cu", "Pd", "Cu", "Pd", "Cu", "Pd", "Cu", "Pd", "Cu", "Pd", "Cu", "Pd", "Cu", "Cu", "Cu", "Cu", "Cu", "Cu", "Cu", "Cu", "Cu", "Cu", "Cu", "Cu", "Cu", "Pd", "Cu", "Pd", "Cu", "Pd", "Cu", "Pd", "Cu", "Pd", "Cu", "Pd", "Cu"], "cartesian_positions_angstrom": [[5.526, 4.987, -15.401], [7.449, 6.831, -15.424], [3.57, 6.858, -15.395], [1.667, 5.064, -15.374], [5.529, 8.683, -15.274], [1.697, 8.654, -15.263], [3.553, 3.159, -15.222], [7.391, 3.168, -15.213], [1.654, 1.341, -15.172], [7.442, 10.465, -15.149], [3.61, 10.452, -15.138], [5.503, 1.344, -15.138], [5.54, 6.694, -13.713], [1.606, 3.254, -13.612], [5.463, 3.332, -13.582], [3.539, 5.137, -13.534], [7.546, 5.165, -13.509], [7.456, 8.433, -13.446], [1.666, 10.456, -13.382], [3.708, 8.444, -13.362], [1.71, 6.843, -13.295], [7.375, 1.369, -13.219], [3.554, 1.375, -13.212], [5.522, 10.446, -13.178], [7.57, 10.227, -11.879], [3.537, 10.256, -11.858], [5.656, 8.156, -11.734], [4.027, 3.968, -11.581], [0.166, 3.927, -11.575], [1.715, 8.659, -11.438], [5.969, 2.551, -11.338], [2.144, 2.568, -11.336], [1.963, 6.939, -9.835], [5.822, 6.87, -9.746], [3.86, 5.52, -9.73], [0.108, 5.502, -9.734], [7.707, 10.864, -9.563], [5.768, 1.288, -9.451], [3.818, 10.879, -9.552], [1.911, 1.324, -9.437], [1.943, 8.071, -7.769], [5.799, 8.144, -7.736], [5.778, 2.787, -7.651], [1.921, 2.809, -7.637], [3.858, 4.157, -7.744], [7.698, 4.16, -7.739], [3.854, 9.462, -7.701], [0.031, 9.464, -7.697], [0.007, -0.008, -5.794], [5.782, 6.81, -5.785], [0.003, 5.46, -5.777], [5.785, 1.364, -5.768], [3.858, -0.009, -5.795], [1.93, 6.805, -5.774], [3.854, 5.456, -5.779], [1.932, 1.369, -5.77], [1.927, 2.725, -3.854], [0.0, 9.538, -3.854], [1.927, 8.175, -3.854], [0.0, 4.088, -3.854], [5.781, 2.725, -3.854], [3.854, 9.538, -3.854], [5.781, 8.175, -3.854], [3.854, 4.088, -3.854], [3.854, 5.45, -1.927], [1.927, 1.362, -1.927], [3.854, 0.0, -1.927], [1.927, 6.812, -1.927], [0.0, 5.45, -1.927], [5.781, 1.362, -1.927], [0.0, 0.0, -1.927], [5.781, 6.812, -1.927], [5.781, 8.175, 0.0], [3.854, 4.088, 0.0], [5.781, 2.725, 0.0], [3.854, 9.538, 0.0], [1.927, 8.175, 0.0], [0.0, 4.088, 0.0], [1.927, 2.725, 0.0], [0.0, 9.538, 0.0], [0.0, 0.0, 1.927], [5.781, 6.812, 1.927], [0.0, 5.45, 1.927], [5.781, 1.362, 1.927], [3.854, 0.0, 1.927], [1.927, 6.812, 1.927], [3.854, 5.45, 1.927], [1.927, 1.362, 1.927], [1.927, 2.725, 3.854], [0.0, 9.538, 3.854], [1.927, 8.175, 3.854], [0.0, 4.088, 3.854], [5.781, 2.725, 3.854], [3.854, 9.538, 3.854], [5.781, 8.175, 3.854], [3.854, 4.088, 3.854], [3.85, 5.456, 5.774], [1.92, 1.356, 5.781], [3.85, -0.001, 5.764], [1.921, 6.808, 5.786], [-0.004, 5.45, 5.786], [5.779, 1.356, 5.781], [-0.003, -0.009, 5.769], [5.778, 6.808, 5.786], [3.846, 9.52, 7.678], [-0.007, 9.516, 7.686], [3.846, 4.089, 7.702], [7.7, 4.074, 7.729], [5.765, 2.743, 7.681], [1.928, 2.743, 7.681], [5.77, 8.152, 7.722], [1.924, 8.151, 7.722], [3.844, 10.932, 9.542], [7.698, 10.922, 9.56], [7.697, 5.44, 9.646], [5.773, 1.378, 9.599], [1.915, 1.379, 9.599], [3.844, 5.366, 9.68], [5.754, 6.75, 9.649], [1.934, 6.75, 9.651], [3.843, 9.492, 11.366], [7.697, 9.5, 11.39], [5.769, 8.159, 11.519], [1.916, 8.159, 11.519], [5.614, 2.494, 11.642], [2.069, 2.496, 11.642], [3.843, 4.144, 11.726], [7.696, 4.686, 11.928], [-0.013, 2.585, 13.116], [3.844, 5.891, 13.35], [7.698, 10.61, 13.404], [3.844, 10.221, 13.544], [1.681, 4.65, 13.623], [6.003, 4.647, 13.622], [5.662, 1.133, 13.664], [2.024, 1.134, 13.664], [1.942, 7.8, 13.875], [5.741, 7.802, 13.876], [1.856, 9.926, 15.117], [5.83, 9.928, 15.118], [7.696, 8.035, 15.167], [3.842, 8.084, 15.193], [5.768, 2.753, 15.34], [1.921, 2.754, 15.339], [3.842, 0.956, 15.429], [1.891, 6.186, 15.513], [5.798, 6.186, 15.511], [7.698, 0.948, 15.579], [3.844, 4.465, 15.618], [7.697, 4.445, 15.65], [3.846, 9.921, 17.098], [1.926, 8.186, 17.137], [-0.007, 9.894, 17.128], [5.764, 8.185, 17.137], [5.748, 0.824, 17.15], [1.941, 0.822, 17.15], [3.847, 2.638, 17.272], [3.847, 6.359, 17.265], [7.7, 6.359, 17.278], [5.764, 4.423, 17.337], [1.927, 4.423, 17.337], [7.701, 2.653, 17.326], [5.773, 6.36, 18.993], [-0.006, 8.166, 19.002], [5.769, 2.582, 19.053], [-0.006, 4.484, 19.066], [5.774, 9.942, 18.972], [-0.005, 0.795, 19.004], [1.924, 6.36, 18.993], [3.848, 8.17, 18.991], [1.931, 2.581, 19.052], [3.848, 4.477, 19.058], [1.924, 9.941, 18.973], [3.849, 0.797, 19.002], [5.773, 8.156, 20.808], [-0.005, 6.336, 20.785], [5.774, 4.484, 20.772], [-0.002, 2.622, 20.815], [5.776, 0.794, 20.854], [-0.004, 9.931, 20.829], [1.921, 8.156, 20.809], [3.849, 6.334, 20.783], [1.922, 4.482, 20.77], [3.851, 2.624, 20.822], [1.921, 0.795, 20.854], [3.85, 9.931, 20.831], [5.778, 6.301, 22.566], [-0.003, 8.102, 22.618], [5.782, 2.674, 22.6], [-0.002, 4.489, 22.559], [5.779, 9.908, 22.665], [-0.002, 0.842, 22.65], [1.925, 6.296, 22.564], [3.85, 8.101, 22.615], [1.926, 2.674, 22.602], [3.852, 4.493, 22.562], [1.924, 9.911, 22.666], [3.851, 0.841, 22.654], [5.772, 8.041, 24.426], [-0.003, 6.264, 24.403], [5.778, 4.519, 24.381], [0.005, 2.722, 24.402], [5.782, 0.875, 24.423], [-0.004, 9.894, 24.424], [1.922, 8.036, 24.416], [3.852, 6.274, 24.413], [1.925, 4.519, 24.385], [3.855, 2.727, 24.394], [1.919, 0.876, 24.427], [3.854, 9.888, 24.419], [5.78, 6.252, 26.274], [-0.013, 8.04, 26.211], [5.788, 2.746, 26.2], [0.003, 4.51, 26.251], [5.777, 9.887, 26.175], [-0.004, 0.877, 26.138], [1.923, 6.263, 26.273], [3.846, 8.057, 26.24], [1.935, 2.747, 26.208], [3.855, 4.503, 26.248], [1.932, 9.872, 26.163], [3.854, 0.882, 26.11]]}, "structure_relaxed_in_r2scan": {"lattice_angstrom": [[7.707, 0.0, 0.0], [0.0, 10.9, 0.0], [2.198, 4.915, 43.266]], "species": ["Cu", "Cu", "Cu", "Cu", "Cu", "Cu", "Cu", "Cu", "Cu", "Cu", "Cu", "Cu", "Cu", "Cu", "Cu", "Pd", "Pd", "Pd", "Cu", "Pd", "Ga", "Pd", "Pd", "Cu", "P", "P", "Ga", "P", "P", "Pd", "Ga", "Ga", "P", "P", "Ga", "Ga", "Ga", "P", "Ga", "P", "Ga", "Ga", "Ga", "Ga", "P", "P", "P", "P", "Ga", "P", "Ga", "P", "Ga", "P", "Ga", "P", "Ga", "P", "Ga", "P", "Ga", "P", "Ga", "P", "Ga", "P", "Ga", "P", "Ga", "P", "Ga", "P", "Ga", "P", "Ga", "P", "Ga", "P", "Ga", "P", "Ga", "P", "Ga", "P", "Ga", "P", "Ga", "P", "Ga", "P", "Ga", "P", "Ga", "P", "Ga", "P", "Ga", "P", "Ga", "P", "Ga", "P", "Ga", "P", "P", "P", "P", "P", "Ga", "Ga", "Ga", "Ga", "Ga", "Ga", "Ga", "P", "P", "Ga", "P", "P", "P", "P", "Ga", "Ga", "Ga", "Ga", "P", "P", "Pd", "Pd", "Ga", "Ga", "Ga", "Ga", "P", "P", "P", "P", "Pd", "Pd", "Cu", "Cu", "Pd", "Pd", "Cu", "Pd", "Pd", "Cu", "Cu", "Cu", "Cu", "Cu", "Cu", "Cu", "Cu", "Cu", "Cu", "Cu", "Cu", "Cu", "Cu", "Cu", "Pd", "Cu", "Pd", "Cu", "Pd", "Cu", "Pd", "Cu", "Pd", "Cu", "Pd", "Cu", "Cu", "Cu", "Cu", "Cu", "Cu", "Cu", "Cu", "Cu", "Cu", "Cu", "Cu", "Cu", "Pd", "Cu", "Pd", "Cu", "Pd", "Cu", "Pd", "Cu", "Pd", "Cu", "Pd", "Cu", "Cu", "Cu", "Cu", "Cu", "Cu", "Cu", "Cu", "Cu", "Cu", "Cu", "Cu", "Cu", "Pd", "Cu", "Pd", "Cu", "Pd", "Cu", "Pd", "Cu", "Pd", "Cu", "Pd", "Cu"], "cartesian_positions_angstrom": [[5.516, 4.99, -15.402], [7.448, 6.827, -15.406], [3.551, 6.862, -15.371], [1.657, 5.08, -15.359], [5.518, 8.688, -15.286], [1.695, 8.684, -15.251], [3.556, 3.169, -15.227], [7.393, 3.18, -15.218], [1.652, 1.343, -15.17], [7.446, 10.482, -15.15], [3.612, 10.47, -15.136], [5.499, 1.348, -15.14], [5.526, 6.71, -13.747], [1.607, 3.246, -13.629], [5.468, 3.323, -13.611], [3.532, 5.132, -13.516], [7.526, 5.162, -13.485], [7.438, 8.453, -13.473], [1.676, 10.484, -13.352], [3.71, 8.476, -13.37], [1.7, 6.862, -13.273], [7.37, 1.393, -13.213], [3.565, 1.407, -13.196], [5.519, 10.458, -13.189], [7.558, 10.232, -11.889], [3.52, 10.261, -11.856], [5.656, 8.159, -11.756], [4.044, 3.954, -11.572], [0.187, 3.902, -11.57], [1.669, 8.653, -11.404], [5.97, 2.54, -11.35], [2.153, 2.559, -11.33], [1.972, 6.919, -9.822], [5.819, 6.872, -9.761], [3.87, 5.51, -9.719], [0.095, 5.5, -9.737], [7.718, 10.857, -9.585], [5.776, 1.277, -9.454], [3.829, 10.87, -9.573], [1.92, 1.311, -9.429], [1.945, 8.076, -7.765], [5.8, 8.138, -7.74], [5.776, 2.778, -7.657], [1.92, 2.804, -7.642], [3.858, 4.148, -7.739], [7.695, 4.15, -7.741], [3.859, 9.459, -7.707], [0.032, 9.462, -7.705], [0.008, -0.012, -5.803], [5.784, 6.81, -5.782], [-0.0, 5.458, -5.781], [5.785, 1.36, -5.77], [3.858, -0.013, -5.805], [1.93, 6.802, -5.773], [3.857, 5.457, -5.781], [1.932, 1.366, -5.769], [1.927, 2.725, -3.854], [0.0, 9.538, -3.854], [1.927, 8.175, -3.854], [0.0, 4.088, -3.854], [5.781, 2.725, -3.854], [3.854, 9.538, -3.854], [5.781, 8.175, -3.854], [3.854, 4.088, -3.854], [3.854, 5.45, -1.927], [1.927, 1.362, -1.927], [3.854, 0.0, -1.927], [1.927, 6.812, -1.927], [0.0, 5.45, -1.927], [5.781, 1.362, -1.927], [0.0, 0.0, -1.927], [5.781, 6.812, -1.927], [5.781, 8.175, 0.0], [3.854, 4.088, 0.0], [5.781, 2.725, 0.0], [3.854, 9.538, 0.0], [1.927, 8.175, 0.0], [0.0, 4.088, 0.0], [1.927, 2.725, 0.0], [0.0, 9.538, 0.0], [0.0, 0.0, 1.927], [5.781, 6.812, 1.927], [0.0, 5.45, 1.927], [5.781, 1.362, 1.927], [3.854, 0.0, 1.927], [1.927, 6.812, 1.927], [3.854, 5.45, 1.927], [1.927, 1.362, 1.927], [1.927, 2.725, 3.854], [0.0, 9.538, 3.854], [1.927, 8.175, 3.854], [0.0, 4.088, 3.854], [5.781, 2.725, 3.854], [3.854, 9.538, 3.854], [5.781, 8.175, 3.854], [3.854, 4.088, 3.854], [3.851, 5.453, 5.777], [1.922, 1.352, 5.778], [3.851, -0.007, 5.769], [1.923, 6.808, 5.785], [-0.002, 5.448, 5.787], [5.781, 1.352, 5.778], [-0.003, -0.015, 5.774], [5.779, 6.808, 5.785], [3.85, 9.51, 7.678], [-0.004, 9.507, 7.69], [3.849, 4.084, 7.702], [7.703, 4.078, 7.724], [5.772, 2.74, 7.679], [1.927, 2.74, 7.68], [5.772, 8.142, 7.732], [1.927, 8.141, 7.732], [3.848, 10.922, 9.545], [7.702, 10.914, 9.568], [7.702, 5.418, 9.662], [5.775, 1.366, 9.589], [1.921, 1.366, 9.589], [3.848, 5.355, 9.689], [5.761, 6.738, 9.657], [1.935, 6.738, 9.656], [3.848, 9.487, 11.367], [7.701, 9.496, 11.398], [5.772, 8.149, 11.532], [1.922, 8.149, 11.531], [5.604, 2.46, 11.647], [2.09, 2.46, 11.648], [3.846, 4.118, 11.728], [7.699, 4.648, 11.926], [-0.006, 2.552, 13.076], [3.845, 5.894, 13.345], [7.7, 10.63, 13.404], [3.847, 10.238, 13.541], [1.681, 4.669, 13.631], [6.007, 4.666, 13.631], [5.65, 1.141, 13.688], [2.042, 1.142, 13.69], [1.972, 7.793, 13.881], [5.721, 7.795, 13.884], [1.85, 9.937, 15.095], [5.844, 9.936, 15.096], [7.702, 8.035, 15.225], [3.846, 8.128, 15.205], [5.775, 2.774, 15.349], [1.92, 2.776, 15.35], [3.847, 0.954, 15.468], [1.895, 6.198, 15.523], [5.798, 6.198, 15.522], [7.701, 0.943, 15.593], [3.847, 4.474, 15.627], [7.7, 4.461, 15.659], [3.848, 9.926, 17.108], [1.925, 8.198, 17.149], [-0.005, 9.91, 17.136], [5.77, 8.197, 17.149], [5.751, 0.826, 17.161], [1.946, 0.825, 17.16], [3.849, 2.648, 17.275], [3.847, 6.37, 17.27], [7.701, 6.355, 17.292], [5.768, 4.434, 17.34], [1.929, 4.435, 17.34], [7.703, 2.66, 17.327], [5.77, 6.362, 19.005], [-0.005, 8.167, 19.01], [5.771, 2.596, 19.054], [-0.004, 4.488, 19.066], [5.774, 9.948, 18.985], [-0.004, 0.808, 19.004], [1.927, 6.362, 19.006], [3.849, 8.174, 18.995], [1.929, 2.595, 19.053], [3.849, 4.487, 19.059], [1.922, 9.949, 18.987], [3.85, 0.808, 19.005], [5.774, 8.163, 20.813], [-0.005, 6.343, 20.79], [5.777, 4.49, 20.776], [-0.001, 2.629, 20.823], [5.777, 0.803, 20.86], [-0.005, 9.94, 20.834], [1.924, 8.163, 20.816], [3.85, 6.345, 20.794], [1.924, 4.488, 20.775], [3.852, 2.624, 20.827], [1.926, 0.804, 20.861], [3.849, 9.935, 20.835], [5.78, 6.308, 22.568], [-0.002, 8.11, 22.62], [5.782, 2.681, 22.602], [-0.002, 4.494, 22.565], [5.779, 9.919, 22.668], [-0.001, 0.848, 22.655], [1.922, 6.304, 22.566], [3.851, 8.107, 22.624], [1.926, 2.682, 22.604], [3.853, 4.498, 22.563], [1.922, 9.921, 22.67], [3.852, 0.847, 22.658], [5.772, 8.05, 24.43], [-0.001, 6.271, 24.403], [5.778, 4.524, 24.38], [0.005, 2.724, 24.4], [5.785, 0.883, 24.428], [-0.006, 9.898, 24.425], [1.928, 8.045, 24.42], [3.853, 6.279, 24.414], [1.928, 4.525, 24.385], [3.857, 2.728, 24.392], [1.923, 0.885, 24.432], [3.853, 9.894, 24.419], [5.783, 6.257, 26.272], [-0.009, 8.051, 26.211], [5.788, 2.747, 26.203], [0.005, 4.514, 26.245], [5.772, 9.898, 26.18], [-0.003, 0.877, 26.152], [1.924, 6.269, 26.272], [3.848, 8.066, 26.25], [1.937, 2.745, 26.212], [3.856, 4.503, 26.246], [1.936, 9.883, 26.164], [3.856, 0.888, 26.126]]}}, {"contact_face": "(100)", "contact_strains_percent": [4.9, -1.1], "area_angstrom2": 84.0, "formula": "Cu78Ga56P56Pd34", "electron_barrier_eV": 1.12, "hole_barrier_eV": 1.11, "interface_energy_J_per_m2": 0.76, "rough_electron_barriers_at_the_semiconductors_upper_and_lower_faces_from_the_field_in_its_middle_eV": [1.18, 1.06], "k_mesh": [6, 2, 1], "largest_force_eV_per_angstrom": 0.059, "relaxation_settled": true, "thickest_mixed_layer_angstrom": 0.9, "contact_atoms": 112, "contact_atoms_over_3.6_angstrom_from_the_semiconductors": 72, "structure_from_the_learned_potential": {"lattice_angstrom": [[0.0, 5.45, 0.0], [-15.415, 0.0, 0.0], [-3.904, -0.094, 43.339]], "species": ["Cu", "Cu", "Cu", "Cu", "Cu", "Cu", "Cu", "Cu", "Cu", "Cu", "Cu", "Cu", "Cu", "Cu", "Cu", "Cu", "Cu", "Cu", "Pd", "Pd", "Pd", "Pd", "Pd", "Pd", "P", "P", "P", "Ga", "Ga", "P", "Ga", "Ga", "Pd", "Pd", "Ga", "Ga", "Ga", "P", "P", "P", "P", "Ga", "P", "P", "P", "P", "Ga", "Ga", "Ga", "Ga", "Ga", "Ga", "Ga", "Ga", "P", "P", "P", "P", "Ga", "P", "Ga", "P", "Ga", "P", "Ga", "P", "Ga", "P", "Ga", "P", "Ga", "P", "Ga", "P", "Ga", "P", "Ga", "P", "Ga", "P", "Ga", "P", "Ga", "P", "Ga", "P", "Ga", "P", "Ga", "P", "Ga", "P", "Ga", "P", "Ga", "P", "Ga", "P", "Ga", "P", "Ga", "P", "Ga", "P", "Ga", "P", "Ga", "P", "Ga", "P", "Ga", "P", "Ga", "P", "P", "P", "P", "P", "Ga", "Ga", "Ga", "Ga", "Ga", "Ga", "P", "P", "P", "P", "Ga", "Ga", "Pd", "Pd", "P", "Ga", "Ga", "Ga", "P", "Ga", "P", "P", "Pd", "Pd", "Pd", "Cu", "Pd", "Cu", "Cu", "Pd", "Pd", "Cu", "Cu", "Cu", "Cu", "Cu", "Cu", "Cu", "Cu", "Cu", "Cu", "Cu", "Cu", "Cu", "Cu", "Cu", "Cu", "Cu", "Cu", "Cu", "Cu", "Cu", "Pd", "Pd", "Pd", "Pd", "Pd", "Pd", "Cu", "Cu", "Cu", "Cu", "Cu", "Cu", "Cu", "Cu", "Cu", "Cu", "Cu", "Cu", "Cu", "Cu", "Cu", "Cu", "Cu", "Cu", "Pd", "Pd", "Pd", "Pd", "Pd", "Pd", "Cu", "Cu", "Cu", "Cu", "Cu", "Cu", "Cu", "Cu", "Cu", "Cu", "Cu", "Cu", "Cu", "Cu", "Cu", "Cu", "Cu", "Cu", "Pd", "Pd", "Pd", "Pd", "Pd", "Pd"], "cartesian_positions_angstrom": [[-2.258, 2.075, -17.307], [-9.946, 2.064, -17.304], [-15.073, 4.775, -17.294], [-12.554, 2.028, -17.304], [-15.082, 2.019, -17.297], [-4.827, 2.074, -17.279], [-2.259, 4.83, -17.28], [-9.936, 4.582, -17.285], [-7.39, 2.058, -17.268], [-12.547, 4.601, -17.288], [-7.379, 4.636, -17.236], [-4.8, 4.728, -17.244], [-11.223, 0.57, -15.861], [-6.152, 0.631, -15.672], [-0.966, 0.751, -15.558], [-13.848, 3.302, -15.504], [-3.478, 3.47, -15.512], [-8.687, 3.334, -15.468], [-0.957, 3.536, -15.482], [-8.723, 0.577, -15.467], [-3.558, 0.788, -15.352], [-13.738, 0.493, -15.351], [-6.012, 3.338, -15.211], [-11.298, 3.292, -15.162], [-2.131, 2.102, -14.012], [-10.019, 1.771, -13.84], [-12.855, 1.997, -13.776], [-7.393, 4.91, -13.709], [-15.321, 4.932, -13.708], [-5.413, 1.54, -13.607], [-4.487, 4.709, -13.661], [-11.596, 5.31, -13.572], [-15.217, 2.054, -13.407], [-7.718, 2.042, -13.302], [-1.953, 2.7, -11.65], [-9.652, 2.736, -11.577], [-13.424, 2.767, -11.52], [-7.656, 4.048, -11.535], [0.002, 4.083, -11.537], [-11.531, 4.181, -11.517], [-3.868, 4.077, -11.505], [-5.722, 2.634, -11.442], [-1.932, 1.363, -9.692], [-9.626, 1.379, -9.648], [-13.466, 1.373, -9.637], [-5.776, 1.305, -9.556], [0.008, 5.493, -9.621], [-3.842, 5.446, -9.602], [-7.717, 5.449, -9.598], [-11.54, 5.486, -9.582], [-1.914, 2.721, -7.734], [-9.629, 2.726, -7.7], [-13.483, 2.741, -7.705], [-5.774, 2.729, -7.675], [0.003, 4.097, -7.718], [-3.838, 4.073, -7.697], [-7.708, 4.078, -7.689], [-11.552, 4.089, -7.694], [-11.56, 0.006, -5.767], [-13.488, 1.367, -5.787], [-7.707, 0.006, -5.768], [-9.634, 1.361, -5.782], [-3.841, 0.003, -5.772], [-5.774, 1.356, -5.77], [0.002, 0.003, -5.775], [-1.919, 1.367, -5.797], [-9.634, 2.725, -3.854], [-11.561, 4.088, -3.854], [-5.781, 2.725, -3.854], [-7.708, 4.088, -3.854], [-1.927, 2.725, -3.854], [-3.854, 4.088, -3.854], [-13.488, 2.725, -3.854], [0.0, 4.088, -3.854], [-7.708, 0.0, -1.927], [-9.634, 1.362, -1.927], [-3.854, 0.0, -1.927], [-5.781, 1.362, -1.927], [0.0, 0.0, -1.927], [-1.927, 1.362, -1.927], [-11.561, 0.0, -1.927], [-13.488, 1.362, -1.927], [-5.781, 2.725, 0.0], [-7.708, 4.088, 0.0], [-1.927, 2.725, 0.0], [-3.854, 4.088, 0.0], [-13.488, 2.725, 0.0], [0.0, 4.088, 0.0], [-9.634, 2.725, 0.0], [-11.561, 4.088, 0.0], [-3.854, 0.0, 1.927], [-5.781, 1.362, 1.927], [0.0, 0.0, 1.927], [-1.927, 1.362, 1.927], [-11.561, 0.0, 1.927], [-13.488, 1.362, 1.927], [-7.708, 0.0, 1.927], [-9.634, 1.362, 1.927], [-1.927, 2.725, 3.854], [-3.854, 4.088, 3.854], [-13.488, 2.725, 3.854], [0.0, 4.088, 3.854], [-9.634, 2.725, 3.854], [-11.561, 4.088, 3.854], [-5.781, 2.725, 3.854], [-7.708, 4.088, 3.854], [-0.001, 0.005, 5.774], [-1.936, 1.351, 5.768], [-11.565, -0.014, 5.791], [-13.487, 1.357, 5.787], [-7.704, 0.005, 5.76], [-9.641, 1.342, 5.769], [-3.864, -0.004, 5.786], [-5.778, 1.362, 5.777], [-7.708, 4.045, 7.65], [-0.024, 4.073, 7.698], [-11.55, 4.051, 7.727], [-3.858, 4.106, 7.746], [-1.958, 2.745, 7.656], [-13.5, 2.734, 7.703], [-5.764, 2.728, 7.697], [-9.624, 2.699, 7.685], [-7.698, 5.373, 9.555], [-0.073, 5.452, 9.587], [-1.959, 1.433, 9.586], [-5.785, 1.322, 9.586], [-9.62, 1.358, 9.623], [-13.478, 1.314, 9.632], [-11.515, 5.342, 9.704], [-3.852, 5.443, 9.708], [-11.383, 2.371, 11.293], [-13.685, 4.606, 11.457], [-7.536, 4.191, 11.584], [-1.999, 2.604, 11.619], [-6.06, 2.218, 11.716], [-8.856, 2.144, 11.762], [-0.672, 4.67, 11.823], [-13.831, 1.985, 11.866], [-3.644, 4.511, 11.923], [-11.305, 4.662, 12.042], [-2.217, 0.517, 13.198], [-7.431, 0.541, 13.213], [-15.261, 3.176, 13.442], [-4.831, 0.551, 13.436], [-4.843, 3.258, 13.537], [-9.98, 0.634, 13.507], [-15.086, 0.498, 13.552], [-12.519, 0.63, 13.531], [-10.01, 3.374, 13.588], [-12.602, 3.339, 13.654], [-7.423, 3.285, 13.775], [-2.351, 3.23, 13.92], [-6.147, 1.825, 15.286], [-6.142, 4.724, 15.313], [-1.01, 1.796, 15.343], [-8.719, 1.869, 15.316], [-3.609, 1.774, 15.341], [-13.878, 1.921, 15.334], [-8.702, 4.742, 15.339], [-0.995, 4.682, 15.359], [-13.869, 4.653, 15.353], [-3.6, 4.731, 15.358], [-11.284, 1.943, 15.368], [-11.284, 4.72, 15.405], [-15.141, 0.542, 17.171], [-12.574, 3.295, 17.123], [-4.874, 0.546, 17.176], [-2.305, 3.256, 17.068], [-10.002, 0.584, 17.163], [-7.426, 3.29, 17.07], [-15.152, 3.265, 17.105], [-12.585, 0.582, 17.148], [-4.872, 3.264, 17.052], [-2.294, 0.536, 17.177], [-9.982, 3.301, 17.097], [-7.43, 0.571, 17.152], [-1.014, 4.597, 18.922], [-13.863, 1.938, 18.922], [-6.152, 4.613, 18.904], [-3.59, 1.943, 18.907], [-11.285, 4.634, 18.907], [-8.715, 1.956, 18.912], [-13.859, 4.618, 18.916], [-11.285, 1.952, 18.913], [-3.592, 4.596, 18.905], [-1.013, 1.935, 18.92], [-8.718, 4.636, 18.914], [-6.149, 1.955, 18.908], [-15.143, 0.541, 20.678], [-12.571, 3.276, 20.727], [-4.87, 0.559, 20.674], [-2.298, 3.27, 20.719], [-10.001, 0.566, 20.679], [-7.438, 3.295, 20.717], [-15.135, 3.268, 20.73], [-12.568, 0.551, 20.678], [-4.87, 3.284, 20.722], [-2.305, 0.545, 20.671], [-10.006, 3.291, 20.72], [-7.43, 0.568, 20.68], [-1.013, 4.652, 22.478], [-13.85, 1.861, 22.495], [-6.156, 4.675, 22.49], [-3.588, 1.904, 22.484], [-11.29, 4.667, 22.492], [-8.722, 1.916, 22.484], [-13.852, 4.658, 22.494], [-11.287, 1.886, 22.497], [-3.585, 4.662, 22.48], [-1.012, 1.875, 22.472], [-8.724, 4.678, 22.488], [-6.158, 1.928, 22.493], [-15.138, 0.518, 24.326], [-12.565, 3.257, 24.226], [-4.868, 0.585, 24.266], [-2.306, 3.266, 24.225], [-10.01, 0.557, 24.315], [-7.436, 3.318, 24.262], [-15.148, 3.25, 24.227], [-12.566, 0.523, 24.341], [-4.866, 3.316, 24.28], [-2.285, 0.543, 24.276], [-9.999, 3.292, 24.26], [-7.452, 0.586, 24.289]]}, "structure_relaxed_in_r2scan": {"lattice_angstrom": [[0.0, 5.45, 0.0], [-15.415, 0.0, 0.0], [-3.916, -0.092, 43.334]], "species": ["Cu", "Cu", "Cu", "Cu", "Cu", "Cu", "Cu", "Cu", "Cu", "Cu", "Cu", "Cu", "Cu", "Cu", "Cu", "Cu", "Cu", "Cu", "Pd", "Pd", "Pd", "Pd", "Pd", "Pd", "P", "P", "P", "Ga", "Ga", "P", "Ga", "Ga", "Pd", "Pd", "Ga", "Ga", "Ga", "P", "P", "P", "P", "Ga", "P", "P", "P", "P", "Ga", "Ga", "Ga", "Ga", "Ga", "Ga", "Ga", "Ga", "P", "P", "P", "P", "Ga", "P", "Ga", "P", "Ga", "P", "Ga", "P", "Ga", "P", "Ga", "P", "Ga", "P", "Ga", "P", "Ga", "P", "Ga", "P", "Ga", "P", "Ga", "P", "Ga", "P", "Ga", "P", "Ga", "P", "Ga", "P", "Ga", "P", "Ga", "P", "Ga", "P", "Ga", "P", "Ga", "P", "Ga", "P", "Ga", "P", "Ga", "P", "Ga", "P", "Ga", "P", "Ga", "P", "Ga", "P", "P", "P", "P", "P", "Ga", "Ga", "Ga", "Ga", "Ga", "Ga", "P", "P", "P", "P", "Ga", "Ga", "Pd", "Pd", "P", "Ga", "Ga", "Ga", "P", "Ga", "P", "P", "Pd", "Pd", "Pd", "Cu", "Pd", "Cu", "Cu", "Pd", "Pd", "Cu", "Cu", "Cu", "Cu", "Cu", "Cu", "Cu", "Cu", "Cu", "Cu", "Cu", "Cu", "Cu", "Cu", "Cu", "Cu", "Cu", "Cu", "Cu", "Cu", "Cu", "Pd", "Pd", "Pd", "Pd", "Pd", "Pd", "Cu", "Cu", "Cu", "Cu", "Cu", "Cu", "Cu", "Cu", "Cu", "Cu", "Cu", "Cu", "Cu", "Cu", "Cu", "Cu", "Cu", "Cu", "Pd", "Pd", "Pd", "Pd", "Pd", "Pd", "Cu", "Cu", "Cu", "Cu", "Cu", "Cu", "Cu", "Cu", "Cu", "Cu", "Cu", "Cu", "Cu", "Cu", "Cu", "Cu", "Cu", "Cu", "Pd", "Pd", "Pd", "Pd", "Pd", "Pd"], "cartesian_positions_angstrom": [[-2.246, 2.084, -17.328], [-9.932, 2.065, -17.309], [-15.06, 4.77, -17.294], [-12.536, 2.025, -17.304], [-15.06, 2.023, -17.309], [-4.813, 2.071, -17.28], [-2.243, 4.828, -17.302], [-9.908, 4.568, -17.302], [-7.374, 2.066, -17.27], [-12.544, 4.58, -17.303], [-7.367, 4.636, -17.244], [-4.79, 4.722, -17.264], [-11.202, 0.537, -15.892], [-6.126, 0.621, -15.673], [-0.92, 0.751, -15.589], [-13.855, 3.302, -15.511], [-3.478, 3.461, -15.533], [-8.677, 3.348, -15.475], [-0.959, 3.534, -15.488], [-8.71, 0.595, -15.478], [-3.512, 0.749, -15.41], [-13.698, 0.488, -15.354], [-6.012, 3.346, -15.212], [-11.288, 3.292, -15.164], [-2.123, 2.067, -14.043], [-10.039, 1.75, -13.854], [-12.84, 2.009, -13.795], [-7.409, 4.913, -13.707], [-15.298, 4.92, -13.722], [-5.466, 1.574, -13.604], [-4.512, 4.769, -13.682], [-11.596, 5.311, -13.572], [-15.215, 2.014, -13.406], [-7.766, 2.042, -13.272], [-1.968, 2.693, -11.684], [-9.673, 2.728, -11.573], [-13.432, 2.751, -11.538], [-7.685, 4.061, -11.515], [-0.015, 4.075, -11.537], [-11.551, 4.171, -11.507], [-3.886, 4.078, -11.523], [-5.751, 2.644, -11.439], [-1.936, 1.373, -9.701], [-9.635, 1.38, -9.636], [-13.476, 1.37, -9.64], [-5.785, 1.31, -9.553], [-0.004, 5.485, -9.633], [-3.845, 5.449, -9.623], [-7.726, 5.45, -9.596], [-11.547, 5.481, -9.579], [-1.92, 2.724, -7.746], [-9.633, 2.73, -7.698], [-13.494, 2.742, -7.712], [-5.778, 2.734, -7.681], [-0.002, 4.102, -7.719], [-3.843, 4.082, -7.704], [-7.712, 4.084, -7.684], [-11.56, 4.089, -7.687], [-11.565, 0.005, -5.77], [-13.493, 1.367, -5.787], [-7.708, 0.005, -5.77], [-9.636, 1.362, -5.778], [-3.843, 0.0, -5.781], [-5.776, 1.359, -5.769], [-0.003, -0.0, -5.781], [-1.921, 1.371, -5.799], [-9.634, 2.725, -3.854], [-11.561, 4.088, -3.854], [-5.781, 2.725, -3.854], [-7.708, 4.088, -3.854], [-1.927, 2.725, -3.854], [-3.854, 4.088, -3.854], [-13.488, 2.725, -3.854], [0.0, 4.088, -3.854], [-7.708, 0.0, -1.927], [-9.634, 1.362, -1.927], [-3.854, 0.0, -1.927], [-5.781, 1.362, -1.927], [0.0, 0.0, -1.927], [-1.927, 1.362, -1.927], [-11.561, 0.0, -1.927], [-13.488, 1.362, -1.927], [-5.781, 2.725, 0.0], [-7.708, 4.088, 0.0], [-1.927, 2.725, 0.0], [-3.854, 4.088, 0.0], [-13.488, 2.725, 0.0], [0.0, 4.088, 0.0], [-9.634, 2.725, 0.0], [-11.561, 4.088, 0.0], [-3.854, 0.0, 1.927], [-5.781, 1.362, 1.927], [0.0, 0.0, 1.927], [-1.927, 1.362, 1.927], [-11.561, 0.0, 1.927], [-13.488, 1.362, 1.927], [-7.708, 0.0, 1.927], [-9.634, 1.362, 1.927], [-1.927, 2.725, 3.854], [-3.854, 4.088, 3.854], [-13.488, 2.725, 3.854], [0.0, 4.088, 3.854], [-9.634, 2.725, 3.854], [-11.561, 4.088, 3.854], [-5.781, 2.725, 3.854], [-7.708, 4.088, 3.854], [0.0, 0.005, 5.785], [-1.935, 1.356, 5.764], [-11.567, -0.012, 5.8], [-13.489, 1.364, 5.789], [-7.707, 0.005, 5.766], [-9.644, 1.348, 5.769], [-3.865, -0.001, 5.788], [-5.779, 1.364, 5.77], [-7.712, 4.047, 7.644], [-0.023, 4.078, 7.713], [-11.556, 4.062, 7.736], [-3.865, 4.107, 7.732], [-1.962, 2.748, 7.656], [-13.499, 2.73, 7.717], [-5.769, 2.725, 7.698], [-9.632, 2.698, 7.697], [-7.695, 5.366, 9.562], [-0.1, 5.447, 9.624], [-1.97, 1.434, 9.578], [-5.783, 1.318, 9.573], [-9.62, 1.347, 9.623], [-13.476, 1.305, 9.634], [-11.516, 5.337, 9.736], [-3.852, 5.438, 9.699], [-11.355, 2.466, 11.205], [-13.727, 4.612, 11.465], [-7.526, 4.178, 11.577], [-2.033, 2.592, 11.634], [-6.08, 2.196, 11.723], [-8.864, 2.142, 11.786], [-0.73, 4.651, 11.856], [-13.793, 2.023, 11.87], [-3.65, 4.566, 11.928], [-11.337, 4.663, 12.086], [-2.218, 0.532, 13.214], [-7.424, 0.545, 13.232], [-15.266, 3.168, 13.46], [-4.825, 0.56, 13.446], [-4.81, 3.264, 13.521], [-9.986, 0.632, 13.527], [-15.078, 0.496, 13.575], [-12.524, 0.654, 13.536], [-10.014, 3.37, 13.595], [-12.606, 3.352, 13.667], [-7.408, 3.28, 13.789], [-2.338, 3.209, 13.961], [-6.129, 1.822, 15.285], [-6.129, 4.728, 15.318], [-0.995, 1.778, 15.366], [-8.716, 1.868, 15.324], [-3.613, 1.764, 15.36], [-13.873, 1.928, 15.348], [-8.698, 4.742, 15.343], [-0.993, 4.686, 15.373], [-13.867, 4.66, 15.363], [-3.596, 4.73, 15.369], [-11.279, 1.951, 15.378], [-11.273, 4.733, 15.411], [-15.137, 0.539, 17.188], [-12.57, 3.305, 17.128], [-4.872, 0.544, 17.192], [-2.303, 3.255, 17.069], [-9.995, 0.587, 17.174], [-7.422, 3.294, 17.065], [-15.15, 3.264, 17.106], [-12.582, 0.588, 17.143], [-4.872, 3.263, 17.055], [-2.293, 0.534, 17.183], [-9.979, 3.306, 17.099], [-7.424, 0.575, 17.142], [-1.014, 4.597, 18.927], [-13.857, 1.944, 18.927], [-6.151, 4.611, 18.904], [-3.59, 1.949, 18.91], [-11.281, 4.639, 18.908], [-8.704, 1.959, 18.912], [-13.854, 4.62, 18.914], [-11.283, 1.954, 18.909], [-3.59, 4.594, 18.91], [-1.009, 1.94, 18.919], [-8.71, 4.639, 18.91], [-6.15, 1.957, 18.908], [-15.142, 0.544, 20.675], [-12.567, 3.278, 20.724], [-4.87, 0.56, 20.675], [-2.295, 3.272, 20.721], [-9.997, 0.568, 20.675], [-7.437, 3.298, 20.718], [-15.133, 3.275, 20.73], [-12.566, 0.552, 20.676], [-4.87, 3.285, 20.721], [-2.302, 0.552, 20.67], [-10.005, 3.291, 20.711], [-7.428, 0.568, 20.681], [-1.011, 4.656, 22.477], [-13.847, 1.862, 22.486], [-6.152, 4.679, 22.489], [-3.587, 1.906, 22.484], [-11.284, 4.669, 22.488], [-8.723, 1.92, 22.476], [-13.845, 4.661, 22.492], [-11.281, 1.883, 22.49], [-3.583, 4.666, 22.473], [-1.007, 1.875, 22.467], [-8.727, 4.679, 22.481], [-6.155, 1.93, 22.487], [-15.135, 0.515, 24.326], [-12.561, 3.252, 24.21], [-4.866, 0.591, 24.26], [-2.304, 3.262, 24.208], [-10.009, 0.56, 24.311], [-7.436, 3.321, 24.245], [-15.147, 3.245, 24.222], [-12.562, 0.526, 24.335], [-4.862, 3.323, 24.276], [-2.283, 0.54, 24.276], [-9.999, 3.292, 24.258], [-7.454, 0.594, 24.279]]}}, {"contact_face": "(110)", "contact_strains_percent": [4.9, 4.9], "area_angstrom2": 42.0, "formula": "Cu30Ga26P25Pd14", "electron_barrier_eV": 1.3, "hole_barrier_eV": 0.94, "interface_energy_J_per_m2": 0.6, "k_mesh": [4, 4, 1], "largest_force_eV_per_angstrom": 0.036, "relaxation_settled": true, "thickest_mixed_layer_angstrom": 1.4, "contact_atoms": 44, "contact_atoms_over_3.6_angstrom_from_the_semiconductors": 24, "structure_from_the_learned_potential": {"lattice_angstrom": [[3.854, 5.45, 0.0], [-3.854, 5.45, 0.0], [-1.959, -1.239, 37.935]], "species": ["Pd", "Pd", "Cu", "Cu", "Cu", "Cu", "Cu", "Cu", "Cu", "Cu", "Pd", "Pd", "Ga", "Ga", "Pd", "P", "P", "P", "P", "Ga", "Ga", "Ga", "Ga", "P", "P", "Ga", "P", "Ga", "P", "Ga", "P", "Ga", "P", "Ga", "P", "Ga", "P", "Ga", "P", "Ga", "P", "Ga", "P", "Ga", "P", "Ga", "P", "Ga", "P", "Ga", "P", "Ga", "P", "P", "P", "Ga", "Ga", "Ga", "P", "P", "Ga", "Pd", "P", "Pd", "Pd", "Ga", "Ga", "Cu", "Cu", "Cu", "Cu", "Pd", "Pd", "Cu", "Cu", "Cu", "Cu", "Cu", "Cu", "Pd", "Cu", "Pd", "Cu", "Cu", "Cu", "Cu", "Cu", "Pd", "Cu", "Pd", "Cu", "Cu", "Cu", "Cu", "Cu"], "cartesian_positions_angstrom": [[0.016, 5.785, -15.81], [0.01, 0.335, -15.808], [0.015, 3.052, -15.792], [0.006, 8.502, -15.792], [1.938, 4.402, -14.587], [1.938, 7.186, -14.588], [-1.913, 4.44, -14.575], [-1.914, 7.145, -14.545], [0.117, 5.914, -13.274], [-0.098, 0.46, -13.273], [-0.009, 3.068, -13.195], [0.031, 8.522, -13.194], [-1.916, 7.391, -12.037], [1.936, 7.414, -11.963], [-1.914, 4.782, -11.991], [0.784, 4.546, -11.617], [-0.771, 9.994, -11.616], [-1.92, 6.713, -9.738], [1.936, 6.94, -9.6], [0.092, 5.467, -9.543], [-0.076, 10.914, -9.544], [-1.921, 8.119, -7.755], [1.934, 8.26, -7.685], [0.044, 4.077, -7.677], [-0.032, 9.526, -7.678], [-0.016, 0.006, -5.764], [-1.924, 6.79, -5.797], [0.024, 5.457, -5.764], [1.931, 6.837, -5.79], [1.927, 2.725, -3.854], [0.0, 9.538, -3.854], [-1.927, 2.725, -3.854], [0.0, 4.088, -3.854], [0.0, 0.0, -1.927], [-1.927, 6.812, -1.927], [0.0, 5.45, -1.927], [1.927, 6.812, -1.927], [-1.927, 8.175, 0.0], [0.0, 9.538, 0.0], [-1.927, 2.725, 0.0], [0.0, 4.088, 0.0], [0.0, 0.0, 1.927], [-1.927, 6.812, 1.927], [0.0, 5.45, 1.927], [1.927, 6.812, 1.927], [1.927, 2.725, 3.854], [0.0, 9.538, 3.854], [-1.927, 2.725, 3.854], [0.0, 4.088, 3.854], [-0.004, 0.016, 5.746], [-1.931, 6.812, 5.787], [-0.003, 5.448, 5.795], [1.923, 6.813, 5.787], [-0.009, 9.515, 7.625], [-0.007, 4.099, 7.762], [1.916, 8.185, 7.71], [-1.932, 8.182, 7.712], [-0.013, 10.877, 9.495], [1.925, 6.821, 9.672], [-1.946, 6.814, 9.675], [-0.009, 5.354, 9.816], [-0.025, 2.843, 10.645], [-0.014, 9.617, 11.492], [-1.587, 4.86, 11.868], [1.554, 4.844, 11.871], [1.793, 7.621, 12.014], [-1.837, 7.617, 12.012], [-0.021, 0.365, 13.177], [-0.022, 3.287, 13.307], [-0.015, 6.128, 13.398], [-0.024, 8.679, 13.538], [2.012, 7.263, 14.5], [-2.052, 7.261, 14.5], [-1.908, 4.578, 14.502], [1.867, 4.578, 14.506], [-0.021, 0.385, 15.783], [-0.019, 3.198, 15.821], [-0.02, 5.921, 15.852], [-0.021, 8.543, 15.913], [1.91, 4.519, 17.054], [1.926, 7.24, 17.058], [-1.95, 4.519, 17.051], [-1.97, 7.24, 17.058], [-0.021, 8.618, 18.379], [-0.02, 0.434, 18.328], [-0.021, 3.166, 18.339], [-0.021, 5.885, 18.341], [-1.952, 7.25, 19.601], [1.905, 4.524, 19.588], [1.912, 7.25, 19.601], [-1.95, 4.524, 19.587], [-0.02, 5.888, 20.845], [-0.02, 8.61, 20.881], [-0.02, 0.435, 20.862], [-0.02, 3.175, 20.861]]}, "structure_relaxed_in_r2scan": {"lattice_angstrom": [[3.854, 5.45, 0.0], [-3.854, 5.45, 0.0], [-1.957, -1.174, 37.893]], "species": ["Pd", "Pd", "Cu", "Cu", "Cu", "Cu", "Cu", "Cu", "Cu", "Cu", "Pd", "Pd", "Ga", "Ga", "Pd", "P", "P", "P", "P", "Ga", "Ga", "Ga", "Ga", "P", "P", "Ga", "P", "Ga", "P", "Ga", "P", "Ga", "P", "Ga", "P", "Ga", "P", "Ga", "P", "Ga", "P", "Ga", "P", "Ga", "P", "Ga", "P", "Ga", "P", "Ga", "P", "Ga", "P", "P", "P", "Ga", "Ga", "Ga", "P", "P", "Ga", "Pd", "P", "Pd", "Pd", "Ga", "Ga", "Cu", "Cu", "Cu", "Cu", "Pd", "Pd", "Cu", "Cu", "Cu", "Cu", "Cu", "Cu", "Pd", "Cu", "Pd", "Cu", "Cu", "Cu", "Cu", "Cu", "Pd", "Cu", "Pd", "Cu", "Cu", "Cu", "Cu", "Cu"], "cartesian_positions_angstrom": [[0.019, 5.746, -15.791], [0.001, 0.295, -15.79], [0.018, 3.016, -15.785], [0.003, 8.467, -15.785], [1.936, 4.392, -14.566], [1.937, 7.193, -14.596], [-1.916, 4.411, -14.592], [-1.917, 7.115, -14.565], [0.115, 5.917, -13.27], [-0.097, 0.466, -13.269], [0.0, 3.068, -13.201], [0.019, 8.519, -13.201], [-1.918, 7.387, -12.049], [1.936, 7.452, -11.966], [-1.916, 4.769, -12.047], [0.797, 4.552, -11.618], [-0.781, 10.001, -11.617], [-1.92, 6.719, -9.741], [1.933, 6.959, -9.59], [0.098, 5.48, -9.549], [-0.086, 10.931, -9.548], [-1.923, 8.124, -7.764], [1.931, 8.267, -7.674], [0.042, 4.089, -7.676], [-0.034, 9.539, -7.676], [-0.014, 0.007, -5.768], [-1.925, 6.804, -5.8], [0.018, 5.457, -5.768], [1.929, 6.842, -5.786], [1.927, 2.725, -3.854], [0.0, 9.538, -3.854], [-1.927, 2.725, -3.854], [0.0, 4.088, -3.854], [0.0, 0.0, -1.927], [-1.927, 6.812, -1.927], [0.0, 5.45, -1.927], [1.927, 6.812, -1.927], [-1.927, 8.175, 0.0], [0.0, 9.538, 0.0], [-1.927, 2.725, 0.0], [0.0, 4.088, 0.0], [0.0, 0.0, 1.927], [-1.927, 6.812, 1.927], [0.0, 5.45, 1.927], [1.927, 6.812, 1.927], [1.927, 2.725, 3.854], [0.0, 9.538, 3.854], [-1.927, 2.725, 3.854], [0.0, 4.088, 3.854], [-0.002, 0.007, 5.753], [-1.933, 6.815, 5.779], [-0.002, 5.453, 5.796], [1.929, 6.816, 5.779], [-0.005, 9.508, 7.631], [-0.003, 4.12, 7.756], [1.933, 8.19, 7.698], [-1.941, 8.188, 7.699], [-0.007, 10.89, 9.499], [1.949, 6.844, 9.655], [-1.96, 6.842, 9.659], [-0.006, 5.382, 9.851], [-0.026, 2.91, 10.661], [-0.012, 9.627, 11.507], [-1.59, 4.88, 11.919], [1.559, 4.864, 11.923], [1.849, 7.594, 12.045], [-1.895, 7.594, 12.043], [-0.02, 0.342, 13.222], [-0.022, 3.269, 13.345], [-0.015, 6.13, 13.432], [-0.023, 8.648, 13.503], [2.009, 7.232, 14.52], [-2.048, 7.231, 14.518], [-1.911, 4.541, 14.524], [1.871, 4.54, 14.528], [-0.02, 0.386, 15.813], [-0.019, 3.196, 15.832], [-0.02, 5.902, 15.86], [-0.021, 8.537, 15.896], [1.918, 4.513, 17.055], [1.935, 7.235, 17.059], [-1.958, 4.512, 17.052], [-1.975, 7.234, 17.058], [-0.02, 8.606, 18.365], [-0.02, 0.431, 18.333], [-0.02, 3.167, 18.343], [-0.021, 5.876, 18.338], [-1.95, 7.245, 19.582], [1.91, 4.525, 19.571], [1.909, 7.245, 19.582], [-1.95, 4.525, 19.569], [-0.02, 5.898, 20.827], [-0.02, 8.633, 20.844], [-0.02, 0.442, 20.842], [-0.02, 3.182, 20.844]]}}], "notes_on_the_results": {"notes": ["the chemical potentials given are in the middle of the range that the two crystals allow; the search could add or remove atoms at those, as if from a reservoir, and the interface energy includes what that gained; had the two crystals been their only source, with pure elements left over, the same cells would give about 0.9 J/m², or less if those elements reacted in turn", "in 1 of its 3 cells the two crystals have mixed, so the interface isn't abrupt: the barrier there is that of the mixed layer found, and not of the contact's own crystal and face, and the interface energy includes the heat of that reaction, as far as this thin cell and short search let it go"]}, "run_times": ["structure search with the learned potential PET-MAD, 5 runs (95 to 224 atoms): 580 to 1,351 s each on 16 vCPUs (AMD EPYC).", "r²SCAN relaxation in our DFT code, 2 runs (222 to 224 atoms): 610 to 680 s each on 60 vCPUs (AMD EPYC).", "r²SCAN single point in our DFT code (222 atoms): 1,575 s on 60 vCPUs (AMD EPYC).", "r²SCAN single point in our DFT code (224 atoms): 470 s on 60 vCPUs (AMD EPYC).", "r²SCAN relaxation in our DFT code (95 atoms): 72 s on 16 vCPUs (AMD EPYC).", "r²SCAN single point in our DFT code (95 atoms): 108 s on 16 vCPUs (AMD EPYC)."]}